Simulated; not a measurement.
{"formula": "K2SrNpTe4", "space_group": "P2/m", "property": "effective masses", "method": {"name": "r²SCAN+rVV10 without spin–orbit coupling or phonons, as the bare bands' conductivity masses, averaged over each edge's carriers at 300 K", "program": "The DFT code and BoltzTraP2 26.3.1", "known_error": "We have no test on magnets or on bands as narrow as its electrons', whose masses depend strongly on the functional, and whose real carriers often hop as small polarons."}, "notes": ["A carrier's mass is the harmonic mean over directions.", "The distance to the next band is the least at one k-point, among the states within 0.1 eV of the edge.", "The moments are held in their order, which a real crystal may have lost at 300 K. Another order, even of nearly the same energy, can halve or double a heavy mass.", "Values are capped at 50 mₑ. A heavier mass is only rough, and the interpolation's noise can make it far too light.", "In reality an actinide's 5f bands are much changed by spin–orbit coupling and by correlation, which are left out, so the figures for any edge that is made of them are only a rough guide.", "The remaining notes are on the crystal's structure and ground state.", "A partly filled 5f shell has several states in r²SCAN, and a calculation can end in one that is up to 0.1 eV per atom above the lowest, with another gap and another ranking of the magnetic orders.", "The ground state's moments on neptunium are the spins alone, without the orbital moments that spin–orbit coupling brings. The real moments on neptunium, and their order, may be quite different, or they may vanish.", "r²SCAN+rVV10 can choose the wrong magnetic order, or give one to a crystal that really has none."], "caution": "Some of these results are doubtful; see the notes after them.", "structure": {"cell": {"a": 8.133, "b": 4.605, "c": 8.406, "beta": 107.77}, "sites": [["K", "1a", 0, 0, 0], ["K", "1e", 0.5, 0.5, 0], ["Sr", "1f", 0, 0.5, 0.5], ["Np", "1g", 0.5, 0, 0.5], ["Te", "2m", 0.2617, 0, 0.7174], ["Te", "2n", 0.2785, 0.5, 0.288]], "relaxed_in": "r²SCAN+rVV10", "starting_structure": "a calculated one from the Alexandria database"}, "values": {"electron_mass_mₑ": 5.5, "electron_masses_by_direction_mₑ": {"along b": 2.1, "at 2° from a": 19, "at 2° from the normal to the ab plane": "over 50"}, "electron_density_of_states_mass_mₑ": 7.0, "effective_density_of_conduction_states_at_300_K_per_cm3": 4.6e+20, "distance_to_the_next_conduction_band_of_its_spin_eV": 0.0, "hole_mass_mₑ": 1.1, "hole_masses_by_direction_mₑ": {"along a": 0.41, "along b": 2.9, "normal to the ab plane": "over 50"}, "hole_density_of_states_mass_mₑ": 1.9, "effective_density_of_valence_states_at_300_K_per_cm3": 6.4e+19, "distance_to_the_next_valence_band_of_its_spin_eV": 0.14}, "ground_state": {"method": "r²SCAN+rVV10", "program": "dft", "energy_above_hull_meV_per_atom": 43, "magnetic_order": "antiferromagnetic"}, "notes_on_the_results": {"notes": ["Electrons: 2.07 mₑ along b, 18.7 at 2° from a and 160 at 2° from the normal to the ab plane, with a harmonic mean of 5.52. Their density-of-states mass, with all bands and valleys, is 6.96 mₑ. At the edge's own wavevector, the next band of its spin lies 0.15 eV higher. Among the states within 0.1 eV of the edge, that vertical distance falls to zero.", "Holes: 0.41 mₑ along a, 2.93 along b and 63 normal to the ab plane, with a harmonic mean of 1.07. Their density-of-states mass, with all bands and valleys, is 1.87 mₑ. At the edge's own wavevector, the next band of its spin lies 0.22 eV lower. Among the states within 0.1 eV of the edge, that vertical distance falls to about 0.14 eV.", "The gap of these bands, 0.42 eV, is well under HSE06's, 1.06, so their edges may be other states than the real ones, or have other shapes.", "The magnetic cell is twice as large as the crystal's primitive cell. That folds the bands, so the next band can be the same one, brought from another wavevector.", "The remaining notes are on the crystal's structure and ground state.", "In r²SCAN+rVV10, a gap as narrow as this crystal's is often half the real one, or less."]}, "run_times": {"this_property": ["r²SCAN+rVV10 single point with band energies, 7 runs (16 atoms, 70 k-points, spin-polarised): from 3.0 min (bands at 1 k-point) to 6.3 min (bands at 210 k-points) on 16 vCPUs, summing to 30 min.", "BoltzTraP2, band interpolation and Boltzmann transport (16 atoms, 16 bands, 497 irreducible k-points): 15 s on 4 vCPUs (AMD EPYC).", "Together these used 8.1 vCPU-hours."]}}